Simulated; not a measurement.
{"formula": "In4Te3", "space_group": "Pnnm", "property": "dielectric response", "method": {"name": "r²SCAN perturbation theory for the field, and r²SCAN+rVV10 finite displacements for the vibrations, at 0 K", "program": "dft", "known_error": "In our tests against measurements, in r²SCAN, electronic permittivities of main-group and closed-shell compounds were typically 4% too high (65 crystals), and static ones from 20 to 40 were 16% off (20, mostly measured at room temperature)."}, "notes": ["In our tests on crystals that have gaps under 1.5 eV and no Pb or Bi, the electronic permittivity was up to 40% off.", "The indices and the reflectance, at normal incidence, hold well below the gap and above the vibrations, and the polarisability is by Clausius and Mossotti's relation. A single permittivity is a mean over directions, and the single index and the reflectance follow from the mean electronic permittivity. The principal indices are listed lowest first, and the birefringence is their spread.", "Tensors have x along a and y in the plane of a and b, and a Born tensor is that of the atom at its site's listed position, with a row for each direction of the field. An element's sites are numbered in the structure's order.", "The listed frequencies are harmonic, at Γ and transverse, with each degenerate set given once. Stability away from Γ wasn't calculated.", "The values leave out spin–orbit coupling."], "caution": "Some of these results are doubtful; see the notes after them.", "structure": {"cell": {"a": 12.838, "b": 15.713, "c": 4.454}, "sites": [["In", "4g", 0.0257, 0.1852, 0], ["In", "4g", 0.1063, 0.4292, 0], ["In", "4g", 0.1456, 0.0375, 0], ["In", "4g", 0.1554, 0.7145, 0], ["Te", "4g", 0.3525, 0.4241, 0], ["Te", "4g", 0.3598, 0.0961, 0], ["Te", "4g", 0.3628, 0.7758, 0]], "relaxed_in": "r²SCAN+rVV10", "starting_structure": "a measured one from the Crystallography Open Database"}, "values": {"static_permittivity": 31.1, "electronic_permittivity": 17.0, "ionic_permittivity": 14.1, "refractive_index": 4.12, "principal_refractive_indices": [3.954, 4.028, 4.379], "birefringence": 0.425, "reflectance_below_the_gap": 0.372, "electronic_polarisability_Å3_per_formula_unit": 45.2, "static_permittivity_tensor": [[28.3, 0, 0], [0, 35.6, 0], [0, 0, 29.3]], "electronic_permittivity_tensor": [[16.2, 0, 0], [0, 19.2, 0], [0, 0, 15.6]], "born_charges_e": [{"site": "In1", "mean": 2.27, "tensor": [[1.93, 0.84, 0], [1.5, 2.04, 0], [0, 0, 2.84]]}, {"site": "In2", "mean": 2.6, "tensor": [[2.61, -0.28, 0], [-0.25, 2.82, 0], [0, 0, 2.38]]}, {"site": "In3", "mean": 2.62, "tensor": [[2.48, -0.2, 0], [0.14, 2.44, 0], [0, 0, 2.95]]}, {"site": "In4", "mean": 2.76, "tensor": [[2.88, 0.15, 0], [0.27, 2.5, 0], [0, 0, 2.89]]}, {"site": "Te1", "mean": -3.36, "tensor": [[-3.35, 0.07, 0], [0.03, -3.04, 0], [0, 0, -3.7]]}, {"site": "Te2", "mean": -3.35, "tensor": [[-3.25, -0.8, 0], [-0.23, -3.27, 0], [0, 0, -3.53]]}, {"site": "Te3", "mean": -3.54, "tensor": [[-3.3, -0.04, 0], [0.18, -3.48, 0], [0, 0, -3.82]]}], "infrared_active_frequencies_cm-1": [30, 33, 39, 39, 40, 44, 45, 50, 50, 55, 61, 63, 79, 82, 83, 91, 93, 102, 106, 111, 112, 114, 125, 133, 134, 142, 143, 154, 163, 170, 203, 205], "permittivity_that_each_adds": [0.01, 0.35, 2.08, 0.84, 0.26, 0.05, 0.33, 0.04, 0.51, 0.24, 0.3, 0.08, 1.32, 0.04, 2.0, 0.12, 0.18, 1.45, 0.29, 0.43, 0.02, 0.44, 0.96, 0.56, 0.34, 0.49, 0.06, 0.12, 0.08, 0.02, 0.03, 0.03], "other_optical_frequencies_cm-1": [24, 26, 28, 29, 32, 34, 37, 38, 39, 39, 40, 44, 44, 45, 47, 49, 50, 50, 52, 52, 55, 57, 73, 79, 84, 91, 96, 96, 99, 100, 101, 102, 112, 116, 118, 125, 127, 128, 141, 142, 142, 143, 145, 147, 150, 158, 164, 203, 204], "highest_polar_longitudinal_frequency_cm-1": 205}, "ground_state": {"method": "r²SCAN+rVV10", "program": "dft", "energy_above_hull_meV_per_atom": 0, "magnetic_order": "none"}, "notes_on_the_results": {"notes": ["The least direct gap is only 0.33 eV in r²SCAN, whose gaps are usually too narrow, so the electronic permittivity and the figures that follow from it may be too large. In our tests r²SCAN's ε∞ was 7% above measurement in GaAs, but 29% in Cu₂O, whose band edge has d states.", "Of the 14.1 that the ions add to the mean permittivity, 2.08 comes from the vibration at 39 cm⁻¹ (kinetic energy 68% In and 32% Te), 2.00 from that at 83 cm⁻¹ (59% Te and 41% In) and 1.45 from that at 102 cm⁻¹ (73% Te and 27% In). The lowest vibration that adds 0.1 or more is at 33 cm⁻¹ (67% In and 33% Te), and adds 0.35. The polar vibrations' mean frequency, weighted by what each adds and taken over inverse squares, is 60 cm⁻¹.", "The lowest optical vibration's kinetic energy is 57% In and 43% Te, and the highest one's 96% In.", "The structure's symmetry forbids piezoelectricity.", "The remaining notes are on the crystal's structure and ground state.", "The ground state's band edges weren't searched for again with spin–orbit coupling, so its gap with that may be too wide.", "In r²SCAN+rVV10, a gap as narrow as this crystal's is often half the real one, or less."]}, "run_times": {"this_property": ["r²SCAN+rVV10 finite-difference Γ-point phonons with their ground state (28 atoms, 60 k-points): 18 min on 16 vCPUs (Intel Xeon).", "r²SCAN DFPT permittivity and Born charges with their ground state (28 atoms, 60 k-points, further k-points of its own for the field's response): 7.4 min on 16 vCPUs (AMD EPYC).", "Together these used 6.8 vCPU-hours."]}}